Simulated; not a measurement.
{"formula": "Sb2SeSI2", "space_group": "Pm", "property": "effective masses", "method": {"name": "r²SCAN+rVV10 without spin–orbit coupling or phonons, as the bare bands' conductivity masses, averaged over each edge's carriers at 300 K", "program": "The DFT code and BoltzTraP2 26.3.1", "known_error": "In our tests against HSE06 with spin–orbit coupling, r²SCAN's mean masses were 8% off for the electrons of 12 semiconductors and 13% off for the holes of nine, which were mostly too light."}, "notes": ["A carrier's mass is the harmonic mean over directions.", "The distance to the next band is the least at one k-point, among the states within 0.1 eV of the edge.", "Spin–orbit coupling on its heavy atoms can change the masses markedly.", "Coordinates of k are in the reciprocal axes of the conventional cell.", "The remaining notes are on the crystal's structure and ground state.", "The gap in r²SCAN+rVV10 is typically 20 to 30% too narrow, by our tests.", "With spin–orbit coupling a gap in r²SCAN+rVV10 is usually too narrow, so it needn't be nearer the real one than the gap without."], "caution": "The crystal's structure or ground state is in some doubt; see the notes after the results.", "structure": {"cell": {"a": 8.259, "b": 4.126, "c": 5.736, "beta": 91.91}, "sites": [["Sb", "1a", 0, 0, 0], ["Sb", "1b", 0.3947, 0.5, 0.1085], ["Se", "1a", 0.2256, 0, 0.3261], ["S", "1b", 0.1666, 0.5, 0.818], ["I", "1a", 0.5528, 0, 0.7721], ["I", "1b", 0.8363, 0.5, 0.326]], "relaxed_in": "r²SCAN+rVV10", "starting_structure": "a calculated one from the Open Quantum Materials Database"}, "values": {"electron_mass_mₑ": 0.34, "electron_masses_by_direction_mₑ": {"along b": 0.22, "at 3° from [10−1]": 0.34, "at 23° from [101]": 0.77}, "electron_density_of_states_mass_mₑ": 0.74, "effective_density_of_conduction_states_at_300_K_per_cm3": 1.6e+19, "conduction_bottom_at": "zone-boundary point k = (0.5, 0, 0)", "distance_to_the_next_conduction_band_eV": 0.41, "hole_mass_mₑ": 0.76, "hole_masses_by_direction_mₑ": {"at 8° from a": 0.36, "along b": 1.4, "at 8° from the normal to the ab plane": 2.4}, "hole_density_of_states_mass_mₑ": 1.1, "effective_density_of_valence_states_at_300_K_per_cm3": 2.8e+19, "valence_top_at": "zone-boundary point k = (0.5, 0, 0)", "distance_to_the_next_valence_band_eV": 0.36}, "ground_state": {"method": "r²SCAN+rVV10", "program": "dft", "energy_above_hull_meV_per_atom": 34, "magnetic_order": "none"}, "notes_on_the_results": {"notes": ["The remaining notes are on the crystal's structure and ground state.", "The crystal's relaxation moved far from the starting structure."]}, "run_times": {"this_property": ["r²SCAN+rVV10 single point with band energies, 2 runs (6 atoms, 48 k-points): 7 s (bands at 23 k-points) and 14 s (bands at 78 k-points) on 4 vCPUs (AMD EPYC).", "r²SCAN+rVV10 single point with band energies, 4 runs (6 atoms, 48 k-points): from 8 s (bands at 265 k-points) to 20 s (bands at 320 k-points) on 16 vCPUs, summing to 50 s.", "BoltzTraP2, band interpolation and Boltzmann transport (6 atoms, 3 bands, 624 irreducible k-points): 30 s on 4 vCPUs (AMD EPYC).", "Together these used 17 vCPU-minutes."]}}